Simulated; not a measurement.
{"material": "Fd-3m YPt₂(111) on P6/mmm NbAu₂(10-10)", "family": "joints between two conductors", "design": {"substrate": "NbAu2", "film": "YPt2", "fit": 1}, "method": "One abrupt interface between two stoichiometric slabs in vacuum, at 0 K, with the film strained to the substrate. Indices are on the axes of each space group's standard setting. Each crystal was relaxed beforehand in r²SCAN+rVV10 in VASP. The learned potential PET-MAD ranked its faces and endings, and with D3 chose the arrangement, and but for magnetic metals and some other magnets set the film's thinning and inner displacements and each slab's far face, which DFT holds as they are. r²SCAN+rVV10 in our DFT code (PAW, 480 eV, dipole correction) relaxed up to 6 Å on each side of the interface, and the same atoms of each slab alone, for up to three pairs of endings. The values are those of the pair with the highest work of separation less the cost of its two cuts, which is the potential's less what the bare slabs gain in DFT.", "check_against_measurements": {"summary": "The works were compared with published values for 30 pairs. The 6 pairs of solid elements, whose values rest on estimated surface energies, were 0.27 J/m² off (root mean square), but the 24 of a metal on a carbide, nitride or boride, mostly measured as liquid drops and then raised by 28% (the median by which the solid metals' calculated surface energies exceed their liquids' measured surface tensions), were 1.3 J/m² too high on average, and their differences hardly beat predicting none (1.15 against 1.26 J/m²). The work functions of 41 faces, nearly all of elements, were 0.31 eV off, and 0.11 eV too low on average. Works between other compounds, and the distance, are unchecked. About a fifth of the library was added after this comparison: most of its magnets, ordered alloys and semimetals, every crystal of over 24 atoms, and those with Pr, Nd or a noble gas.", "properties": {"work of separation": {"bar": "missed, with an error in a change of 1.18 J/m², against a bar of 0.45 and 1.44 for predicting no change", "least_change_taken_as_resolved": "1.45 J/m²"}, "contact potential": {"bar": "missed, with an error in a change of 0.41 eV, against a bar of 0.30 and 0.82 for predicting no change", "least_change_taken_as_resolved": "0.45 eV"}}}, "warnings": ["Nothing tests how far the two crystals would react in time, or whether this interface could be grown. Other faces, endings or oxygen contents can give very different values."], "substrate": {"formula": "NbAu2", "space_group": "P6/mmm", "lattice_lengths_A": [4.65, 4.65, 2.733], "face": "(10-10)", "cells_in_the_ending": 1, "outer_planes_before_relaxing": "Nb, Au at 1.3 Å, Au at 2.7 Å", "on_the_relaxed_bare_face": "each element's outermost atom lies at a depth of 0.0 Å for Nb and 0.9 Å for Au", "bare_work_function_eV": 4.1}, "film": {"formula": "YPt2", "space_group": "Fd-3m", "lattice_lengths_A": [7.633, 7.633, 7.633], "face": "(111)", "cells_in_the_ending": 1, "outer_planes_before_relaxing": "Pt₃, Y at 1.7 Å, Pt at 2.2 Å, Y at 2.8 Å", "on_the_relaxed_bare_face": "each element's outermost atom lies at a depth of 0.0 Å for Pt and 1.2 Å for Y", "note": "The lattice lengths are the unstrained crystal's, and the bare levels the strained film's.", "bare_work_function_eV": 4.93}, "fit": "1 cell of YPt₂(111) on 2 of NbAu₂(10-10), with [1-10] along [1-213], in 25.4 Å² and 36 atoms; the film is strained by +1.3% and −0.5% in the plane and −0.1% along its normal", "values": {"work_of_separation_J_per_m2": 4.16, "shortest_distance_across_A": 2.68, "contact_potential_eV": 0.83}, "standard_errors": {"work_of_separation_J_per_m2": 0.13, "contact_potential_eV": 1.23, "shortest_distance_across_A": 0.02}, "definitions": {"work_of_separation_J_per_m2": "The energy to part the interface into two relaxed slabs, with the film still strained.", "shortest_distance_across_A": "The shortest distance between an atom of the substrate and one of the film.", "contact_potential_eV": "The film's work function less the substrate's, on the bare faces that join.", "standard_errors": "Rough allowances for tied endings, a field in a slab, charge in r²SCAN's bands or a semimetal's gap on the k-mesh. They aren't statistical, and leave out the method's own error."}, "search": ["the learned potential PET-MAD, with D3's dispersion, relaxed 72 placings of 9 pairs of endings, and has a work of separation of 4.58 J/m² for this one", "NbAu₂ ends, before relaxing and in one cell of its face, in Nb, Au at 1.3 Å, Au at 2.7 Å", "YPt₂ ends, before relaxing and in one cell of its face, in Pt₃, Y at 1.7 Å, Pt at 2.2 Å, Y at 2.8 Å"], "other_endings": ["in the same DFT with YPt₂ ending in Y, Pt at 0.6 Å, Y at 1.1 Å, Pt₃ at 2.8 Å, which ranks 0.09 J/m² behind: contact potential −0.33 eV and work of separation 4.09 J/m², with a bare work function of 3.78 eV for YPt₂ and Pt–Nb nearest across (its joined cell's furthest atom, of Y, moved 0.26 Å)", "in the same DFT with NbAu₂ ending in Au, Nb at 1.3 Å, Au at 2.7 Å and YPt₂ ending in Y, Pt at 0.6 Å, Y at 1.1 Å, Pt₃ at 2.8 Å, which ranks 0.12 J/m² behind: contact potential −1.64 eV and work of separation 3.90 J/m², with a bare work function of 5.42 eV for NbAu₂, a bare work function of 3.78 eV for YPt₂ and Pt–Au nearest across (its joined cell's furthest atom, of Y, moved 0.22 Å)", "another pair of endings ties with the first, in this ranking or in the potential's alone, so its values could have come first"], "bonding": "shortest distance across 2.68 Å (Pt–Nb, the film's atom first); contacts within 1.17 times their covalent radii and 0.7 Å of both atoms' shortest: Pt–Nb 23.6 per nm² at 2.68–2.84 Å, Pt–Au 7.9 per nm² at 2.91 Å", "structure": {"cell_A": [[2.734, 4.65, 0.0], [-2.734, 4.65, 0.0], [0.0, 0.0, 38.4]], "symbols": "Au Au Nb Au Au Nb Au Au Nb Au Au Nb Au Au Nb Au Au Nb Y Pt Y Pt Pt Pt Y Pt Y Pt Pt Pt Y Pt Y Pt Pt Pt", "substrate_atoms": 18, "positions_from_the_learned_potential_A": [[-1.36, 4.65, 7.23], [-1.36, 6.98, 8.59], [-2.73, 4.66, 9.88], [1.37, 2.33, 11.27], [1.37, 4.65, 12.56], [-0.0, 2.33, 13.91], [-1.37, 4.65, 15.22], [-1.36, 6.98, 16.76], [-0.01, 0.03, 17.7], [1.38, 4.65, 7.23], [-1.36, 2.33, 8.59], [0.0, 4.66, 9.88], [1.37, 6.98, 11.27], [-1.37, 4.65, 12.56], [0.0, 6.98, 13.95], [1.36, 4.65, 15.22], [1.35, 6.98, 16.75], [-0.01, 4.63, 17.71], [0.0, 7.25, 31.17], [-0.01, 4.16, 30.83], [-0.0, 1.08, 30.05], [-0.01, 5.73, 28.57], [1.36, 3.41, 28.55], [-1.37, 3.41, 28.55], [-0.0, 1.08, 26.81], [-0.0, 7.28, 26.36], [-0.0, 4.19, 25.82], [-0.04, 8.78, 24.12], [1.37, 6.48, 24.21], [-1.35, 6.43, 24.2], [-0.01, 4.02, 22.57], [-0.01, 1.16, 22.0], [-0.01, 7.03, 21.04], [-0.01, 2.33, 19.4], [-1.37, 4.65, 20.0], [1.35, 4.66, 20.0]], "relaxed_positions_A": [[-1.36, 4.65, 7.23], [-1.36, 6.98, 8.59], [-2.73, 4.66, 9.88], [1.37, 2.33, 11.27], [1.37, 4.65, 12.56], [-0.06, 2.32, 13.92], [-1.35, 4.65, 15.22], [-1.35, 6.97, 16.74], [0.01, -0.0, 17.73], [1.38, 4.65, 7.23], [-1.36, 2.33, 8.59], [0.0, 4.66, 9.88], [1.37, 6.98, 11.27], [-1.37, 4.65, 12.56], [0.07, 6.97, 14.0], [1.38, 4.63, 15.22], [1.38, 6.97, 16.73], [0.01, 4.64, 17.74], [0.01, 7.3, 31.21], [0.0, 4.2, 30.87], [0.01, 1.12, 30.08], [0.0, 5.77, 28.6], [1.37, 3.45, 28.59], [-1.36, 3.45, 28.59], [0.0, 1.12, 26.85], [0.0, 7.32, 26.4], [0.01, 4.24, 25.85], [0.0, 8.83, 24.15], [1.36, 6.51, 24.23], [-1.35, 6.51, 24.23], [0.01, 4.05, 22.6], [0.0, 1.19, 22.02], [0.01, 7.08, 21.09], [0.0, 2.36, 19.31], [-1.35, 4.71, 20.05], [1.36, 4.7, 20.05]], "largest_force_eV_per_A": 0.034}, "run_times": ["structure search with the learned potential PET-MAD and D3 (36 atoms): 124 s on 16 vCPUs (AMD EPYC).", "r²SCAN+rVV10 relaxation of a slab in our DFT code, 7 runs (18 to 36 atoms): 29 to 231 s each on 16 vCPUs (AMD EPYC, Intel Xeon).", "r²SCAN+rVV10 single point of a slab in our DFT code, 7 runs (18 to 36 atoms): 32 to 283 s each on 16 vCPUs (Intel Xeon)."]}